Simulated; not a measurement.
{"formula": "K2PdS8O26", "space_group": "P-1", "property": "refractive index and optical absorption", "method": {"name": "r²SCAN by independent particles, moved to HSE06's gap, without excitons, local fields, phonons or spin–orbit coupling", "program": "dft", "known_error": "In our tests on 54 crystals with direct gaps over 1.2 eV, it missed the refractive index measured below the gap by 3% on average, while Abbe numbers were about a quarter too high, and absorption near the edge was often only half the measured."}, "notes": ["If this gap lies between the filled and the empty d levels of Pd, excitations within that shell can absorb light far below it.", "The onsets share the error of HSE06's gap. We have no test on such crystals, and in our tests on nine compounds of Pd, Pt or Ir without moments, none an oxide, fluoride or chloride, HSE06 missed the measured gap by 0.3 eV on average, either way.", "Coordinates of k are in the reciprocal axes of the conventional cell.", "The remaining notes are on the crystal's structure and ground state.", "In our tests on compounds of Rh, Ir, Pd, Pt or Au with oxygen or a halogen, the gap in r²SCAN was typically 30 to 50% narrower than HSE06's, which may itself be too wide."], "caution": "The crystal's structure or ground state is in some doubt; see the notes after the results.", "values": {"refractive_index_at_long_wavelengths": 1.6, "electronic_permittivity": 2.56, "refractive_index_at_589_nm": 1.62, "refractive_index_at_589_nm_by_polarisation": {"at 47° from a": 1.57, "at 17° from b": 1.63, "at 43° from c": 1.65}, "birefringence_at_long_wavelengths": 0.067, "birefringence_at_589_nm": 0.077, "abbe_number": 47, "onset_of_direct_absorption_at_1_per_μm_eV": 5.05, "onset_above_band_gap_eV": 1.24, "onset_of_direct_absorption_at_10_per_μm_eV": 5.08, "direct_absorption_at_589_nm_per_μm": 0, "efficiency_of_an_ideal_solar_cell_0.5_μm_thick_by_direct_absorption_percent": 0.0}, "structure": {"cell": {"a": 7.427, "b": 8.743, "c": 8.993, "alpha": 79.04, "beta": 90.18, "gamma": 71.87}, "sites": [["K", "2i", 0.3737, 0.7329, 0.6461], ["Pd", "1a", 0, 0, 0], ["S", "2i", 0.1292, 0.6838, 0.2725], ["S", "2i", 0.1706, 0.1741, 0.2048], ["S", "2i", 0.2784, 0.2205, 0.6884], ["S", "2i", 0.3752, 0.3071, 0.9675], ["O", "2i", 0.0207, 0.7535, 0.7623], ["O", "2i", 0.083, 0.3573, 0.6822], ["O", "2i", 0.089, 0.7616, 0.1097], ["O", "2i", 0.149, 0.7863, 0.373], ["O", "2i", 0.1937, 0.3291, 0.0588], ["O", "2i", 0.2041, 0.0348, 0.1252], ["O", "2i", 0.2538, 0.5194, 0.2939], ["O", "2i", 0.2574, 0.071, 0.6653], ["O", "2i", 0.3219, 0.1457, 0.3146], ["O", "2i", 0.3547, 0.46, 0.87], ["O", "2i", 0.3505, 0.1766, 0.8672], ["O", "2i", 0.4009, 0.2956, 0.605], ["O", "2i", 0.4578, 0.7813, 0.9375]], "relaxed_in": "r²SCAN", "starting_structure": "a calculated one from the Materials Project"}, "ground_state": {"method": "r²SCAN", "program": "dft", "energy_above_hull_meV_per_atom": 0, "magnetic_order": "none"}, "notes_on_the_results": {"notes": ["Every transition is moved up by 1.74 eV, which makes the least direct gap 3.81 eV, as in HSE06. That is also its band gap.", "The transition across r²SCAN's least direct gap, at the zone-boundary point k = (0.5, 0.5, 0.5), is forbidden or nearly so: its Kane energy 2|p|²/m is under 0.01 eV. The first transition at that point whose mean Kane energy is 1 eV or more lies 1.31 eV higher.", "Direct absorption that is under 1 per μm, but can still matter in a thick piece, begins at the least direct gap of 3.81 eV.", "Some polarisation reaches 1 per μm at 5.04 eV, and each has done so by 6.60 eV. But they don't all reach it at once until 7.60 eV.", "Up to 11 eV, the mean ε₂, smoothed, has 5 peaks, of which the lowest in energy and the most prominent are 2.7 at 5.1 eV, 0.48 at 7.1 eV, 0.67 at 7.7 eV and 2.8 at 10.4 eV.", "The remaining notes are on the crystal's structure and ground state.", "The crystal's relaxation moved far from the starting structure."]}, "run_times": {"this_property": ["HSE06 single point with band energies (37 atoms, 18 k-points, bands at 8 k-points): 40 s on 32 vCPUs (AMD EPYC).", "r²SCAN single point with independent-particle optics, 2 runs (37 atoms, 36 k-points): 21 s (1 k-point for the optics, 58 empty bands) and 6.5 min (119 empty bands) on 16 vCPUs (AMD EPYC).", "Together these used 2.2 vCPU-hours."]}}